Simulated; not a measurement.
{"formula": "EuPdIn4", "space_group": "Cmcm", "property": "altermagnetism and spin splitting", "method": {"name": "r²SCAN", "program": "dft", "known_error": "Its classing of a given order agreed with a second analysis for all 137 antiferromagnets in our tests, so it is as sure as the calculated order and structure."}, "notes": ["The remaining notes are on the crystal's structure and ground state.", "r²SCAN puts Eu's filled 4f levels too high, which narrows the gap of a compound of divalent Eu or closes it, and its volume can be 5% too small.", "r²SCAN can choose the wrong magnetic order in a metal."], "values": {"is_altermagnet": false, "largest_spin_moment_within_a_sphere_μB": 6.85}, "structure": {"cell": {"a": 4.562, "b": 17.089, "c": 7.363}, "sites": [["Eu", "4c", 0, 0.3777, 0.25], ["Pd", "4c", 0, 0.7235, 0.25], ["In", "4a", 0, 0, 0], ["In", "4c", 0, 0.5679, 0.25], ["In", "8f", 0, 0.1839, 0.0478]], "relaxed_in": "r²SCAN", "starting_structure": "a calculated one from the Materials Project"}, "ground_state": {"method": "r²SCAN", "program": "dft", "energy_above_hull_meV_per_atom": 0, "magnetic_order": "antiferromagnetic"}, "notes_on_the_results": {"notes": ["In the calculated order, spins are opposed in all of the Eu–Eu pairs at 4.56 Å and in half at 5.57 Å. The real crystal's pattern can be another.", "It isn't an altermagnet, since a translation takes one spin's atoms to the other's, which makes the two spins' bands the same at every k-point. None of the orders that were searched is one."]}}